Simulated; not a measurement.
{"formula": "La2Rh2Zn", "space_group": "C2/c", "property": "orbital make-up of the electronic states", "method": {"name": "r²SCAN, with Löwdin's projections of the states", "program": "our DFT code", "known_error": "In our tests on 61 crystals, our DFT code and VASP agreed within 0.05 eV on a centre and 1 point on a share nine times in ten, but another choice of orbitals often changes a share by 10 to 60% of itself, and typically moves a centre by 0.1 eV, or by 0.3 for an early metal's d and 0.7 for a metal's p."}, "notes": ["Our DFT code projects the states on free atoms' orbitals, made orthogonal by Löwdin's method, and our own script averages over energy, so counts and shares are approximate.", "A shell's centre is the mean energy of the middle 80% of its filled states, over all its element's atoms, and its marks are the means around their 10% and 90% points. Its count includes its share of the bonds, so a formally empty shell has one too.", "In our tests against measurement (in arXiv:1505.05245 and arXiv:2007.11150), r²SCAN put the d states of Zn and Cd 1.6 to 3.2 eV too high.", "Energies are from the Fermi level, and states are counted down to −12 eV, or −17 for La 5d and Zn 3d. A shell may have gaps between its marks, so its centre is a mean and needn't be a level. Weight in a distant band can pull a mark far out, and the centre too.", "Densities of states are of both spins, and are converged to about 5%, except beside narrow peaks and in dips. Those at the Fermi level are averaged over about 0.1 eV, so beside a steep edge they take in its tail.", "The rest of the states lies in shells that aren't named, such as most elements' outer s, or in no orbital, as between the atoms. Most metals' empty p shells aren't projected on, so their neighbours' counts and shares take in part of that weight.", "The d shell of La is wide enough to take in part of the neighbours' states, so its weight in the filled states and at the Fermi level can be too high.", "The f shell of La is empty in the free atom, so its count is mixed in from other states, and its weight in the filled states and at the Fermi level depends much on the projection."], "values": {"filled_shells": {"La 5d": {"electrons_per_atom": 2.3, "centre_eV": -2.33, "lower_mark_eV": -4.5, "upper_mark_eV": -0.4}, "La 4f": {"electrons_per_atom": 0.2, "centre_eV": -2.0, "lower_mark_eV": -3.4, "upper_mark_eV": -0.4}, "Rh 4d": {"electrons_per_atom": 8.4, "centre_eV": -2.43, "lower_mark_eV": -3.5, "upper_mark_eV": -1.4}, "Zn 3d": {"electrons_per_atom": 9.9, "centre_eV": -7.18, "lower_mark_eV": -7.2, "upper_mark_eV": -7.1}}, "states_at_the_fermi_level_per_eV_per_atom": 0.51, "mean_states_per_eV_per_atom_in_ranges_from_the_fermi_level": {"−1.5 to 0 eV": 0.58, "−0.3 to 0 eV": 0.54, "0 to 0.3 eV": 0.6, "0 to 1.5 eV": 0.78}, "shares_at_the_fermi_level_percent": {"La 5d": 47, "Rh 4d": 22, "La 4f": 5, "the rest": 25}, "states_at_the_fermi_level_per_eV_per_atom_of_its_element": {"La 5d": 0.61, "La 4f": 0.064, "Rh 4d": 0.29, "Zn 3d": 0.008}}, "structure": {"cell": {"a": 10.23, "b": 5.573, "c": 8.162, "beta": 108.97}, "sites": [["La", "8f", 0.1472, 0.152, 0.1501], ["Rh", "8f", 0.1311, 0.3526, 0.5243], ["Zn", "4e", 0, 0.625, 0.25]], "relaxed_in": "r²SCAN", "starting_structure": "a calculated one from the Alexandria database"}, "ground_state": {"method": "r²SCAN", "program": "our DFT code", "energy_above_hull_meV_per_atom": 22, "magnetic_order": "none"}, "notes_on_the_results": {"notes": ["Within 1.5 eV of the Fermi level the density of states, per eV and atom and averaged over about 0.1 eV, is highest (1.56) at the lower end of that range. Within 1.5 eV of the Fermi level it is lowest (0.39) at −0.55 eV."]}, "run_times": {"this_property": ["Our DFT code, r²SCAN single point with density of states (10 atoms, 320 k-points, 1,764-point k-mesh for the density of states): 54 s on 16 vCPUs (AMD EPYC)."]}}